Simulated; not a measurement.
{"formula": "Sr5LaSe6", "space_group": "C2/m", "property": "electric field gradients and quadrupole couplings", "method": {"name": "r²SCAN+rVV10", "program": "dft", "known_error": "In our tests on 74 crystals, 83 quadrupole couplings of various elements lay typically 10% from the measured ones, and within 25% four times in five, though small ones can be far off."}, "caution": "Some of these results are doubtful; see the notes after them.", "structure": {"cell": {"a": 7.595, "b": 13.148, "c": 7.592, "beta": 109.48}, "sites": [["Sr", "2a", 0, 0, 0], ["Sr", "4g", 0, 0.332, 0], ["Sr", "4h", 0, 0.1664, 0.5], ["La", "2d", 0, 0.5, 0.5], ["Se", "4i", 0.2543, 0, 0.7476], ["Se", "8j", 0.2466, 0.3357, 0.747]], "relaxed_in": "r²SCAN+rVV10", "starting_structure": "a calculated one from the Alexandria database"}, "values": {"sites": null}, "ground_state": {"method": "r²SCAN+rVV10", "program": "dft", "energy_above_hull_meV_per_atom": 30, "magnetic_order": "none"}, "notes_on_the_results": {"notes": ["The gradients are for atoms at rest. Vzz is the tensor's principal value of largest size, in 10²¹ V/m², and η its asymmetry. C_Q is the size of eQVzz/h, for ¹³⁹La, which has spin 7/2 and Q = +206 mb (Stone, IAEA, INDC(NDS)-0833, 2021). A site's number counts its element's sites in the structure's order. None is given as a value, since a gradient at La didn't settle.", "The gradient at La didn't settle, since its Vzz of about −0.03 changes by 0.15 on a coarser mesh of k-points.", "Vzz at other sites: Sr1 +1.27, Sr2 −0.62, Sr3 +0.28, Se1 −0.62, Se2 +0.55.", "At another element's site that isn't called unsure, a coarser mesh of k-points may change the gradient by up to a quarter, or by 0.04 × 10²¹ V/m² where it is small.", "The remaining notes are on the crystal's structure and ground state.", "The ground state's Fermi level lies about 0.6 eV above a gap of about 2.3 eV, with 1 electron between them for every 12 atoms."]}, "run_times": {"this_property": ["r²SCAN+rVV10 single point with electric field gradients, 2 runs (12 atoms): 21 s (256 k-points) and 32 s (576 k-points) on 16 vCPUs (AMD EPYC)."]}}